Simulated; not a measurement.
{"formula": "La4AuIn12", "space_group": "Im-3m", "property": "Bader charges", "method": {"name": "r²SCAN, with Bader's analysis of the density", "program": "our DFT code", "known_error": "In our tests on over 100 crystals, our DFT code's and VASP's mean charges of an element differed by 0.01 e in the median, and by about 0.3 e at most, in perchlorates, where our DFT code's match a calculation with all the electrons."}, "notes": ["Sites are numbered by element in the order of the structure's list, and are given only where an element's atoms differ by 0.05 e or more.", "A Bader charge is not an oxidation state: in a salt it's usually smaller, and in an alloy it also counts how the atoms share the space.", "Our own script averages the atoms' charges, and gives any maximum of the density on a bond between two like atoms of a non-metal or metalloid to those atoms.", "Electrons between the atoms, as in an electride, count as an atom's unless the density has a maximum there.", "The values leave out spin–orbit coupling."], "structure": {"cell": {"a": 9.641}, "sites": [["La", "8c", 0.25, 0.25, 0.25], ["Au", "2a", 0, 0, 0], ["In", "12d", 0.25, 0, 0.5], ["In", "12e", 0.2926, 0, 0]], "relaxed_in": "r²SCAN", "starting_structure": "a calculated one from the Alexandria database"}, "values": {"mean_charges_e": {"La": 1.3, "Au": -1.0, "In": -0.35}, "charges_of_unlike_sites_e": {"In1": -0.41, "In2": -0.28}, "mean_basin_volumes_Å3": {"La": 24.6, "Au": 27.3, "In": 26.9}}, "ground_state": {"method": "r²SCAN", "program": "our DFT code", "energy_above_hull_meV_per_atom": 11, "magnetic_order": "none"}, "run_times": {"this_property": ["Our DFT code, r²SCAN single point with Bader charges (17 atoms, 6×6×6 k-mesh): 37 s on 4 vCPUs (AMD EPYC)."]}}